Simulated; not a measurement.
{"fragment": "CoCl2", "formula": "CoCl2", "face": "CoSi₂(110)", "about": "Part of a network of reactions for the thermal atomic layer deposition of CoSi2 on itself. The slab was cut from the crystal at rev-vdW-DF2's lattice (a = 5.349 Å), and is 7.6 Å thick, with its lowest 60% of atoms held and Co and Si outermost. In rev-vdW-DF2 its surface energy is 16% above that of the lowest face that was tried, (111), at chemical potentials midway between those of the film's equilibria with its two neighbouring solids. In rev-vdW-DF2's tests of this slab with Cl, CO and an adatom, a finer k-mesh than the energies' moved an energy of adsorption by up to 0.03 eV (1.8%), a wider cell (where the site was the same) by 0.02 eV (1.3%), and more held layers by 0.03 eV (1.8%), where the percentages are of those energies' mean size.", "method": "Plane-wave PAW DFT. rev-vdW-DF2 made the structures and vibrations, from starts that learned potentials proposed, and r²SCAN+rVV10, optB88-vdW and RPBE are single points on those structures. optB88-vdW is close kin to rev-vdW-DF2, so their agreement shows little, and RPBE has no dispersion, so it binds large fragments too weakly. A star marks what is adsorbed. Each fragment is alone in its cell on a clean face, where a film that grows is crowded and rough. Energies are electronic, with no zero-point energy unless they say so. The slab is Co30Si60, with its lowest 54 atoms held, in a cell of 1.21 nm² by 22.5 Å, with a dipole correction. Its k-mesh is 2×2 shifted for structures and 3×3 shifted for energies, which are extrapolated from a Gaussian smearing of 0.2 eV. Each energy had a search for lower electronic states. rev-vdW-DF2's also tested for a magnet, and the other methods have spin only where it found one. Free molecules and solids were relaxed in rev-vdW-DF2 too, in cells and meshes of their own, and each method has one cutoff for them and the slab. Atoms count as bonded within 1.22 times the sum of their covalent radii plus 0.1 Å, and hollows of different stacking aren't told apart. Wavenumbers are with the slab held still, so by the reduced mass the stretch of a bond to one of its atoms is too low, by up to about half where that atom is much the lighter.", "search": "The learned potential PET-MAD relaxed 112 starts, which were made by bringing the free molecule down onto the face, and as that could put its centre on the slab, 48 more that were docked. It then tried 64 changes to the lowest. Another learned potential relaxed 144 more starts. DFT relaxed 3 of the proposed structures.", "known_errors": ["Against 9 binding energies of H, O and small molecules on Ru, Rh and Ir, derived from measurements, the mean absolute error was 0.33 eV (29% of the mean size) in rev-vdW-DF2, 0.49 (43%) in r²SCAN+rVV10, 0.33 (29%) in optB88-vdW and 0.29 (25%) in RPBE. In rev-vdW-DF2, all of them were too strong. RPBE's error is mostly that of NH₃ and two alkanes, which it binds too weakly or not at all. In rev-vdW-DF2, 7 differences between them of over 0.2 eV (0.61 on average) were 25% off, and 100% had the right sign. So rev-vdW-DF2 missed our pass mark (0.2 eV and 25%, with differences under 50% off and 85% right in sign). Trends between faces are barely tested. No measured case had a halogen, a precursor or a large ligand, or was on Mo or a compound.", "In all 26 whole reactions that were checked against tabulated enthalpies (of metal halides, carbonyls and RuO₄), all four methods put the way from the gaseous precursor to the film too far uphill, by a mean 1.6 to 1.9 eV a molecule (47% to 57% of the mean size). Their spread doesn't show this error, and how it's shared among the steps is unknown.", "A random 75 early fragments were searched again, about three times as hard and from another seed. In rev-vdW-DF2 that found a state over 0.1 eV lower (3% of a mean formation energy) in 6 of them, by at most 0.8 eV. The larger ones among them had had about 50 to 65 starts on PET-MAD, where later ones have 112."], "first_starts_that_became_something_else_on_PET-MAD": {"CoCl* + Cl*": 18}, "adsorption_energy_eV": {"reaction": "CoCl2(g) → CoCl2*", "unpaired_electrons_in_the_gas": 3, "rev-vdW-DF2": -3.52, "r²SCAN+rVV10": -2.94, "optB88-vdW": -3.4, "RPBE": -2.27, "range": "1.25 eV, 41% of their mean size (0.58 eV without RPBE)", "signs": "agree"}, "formation_energy_eV": {"reaction": "Co(solid) + 2 HCl(g) → CoCl2* + H2(g)", "rev-vdW-DF2": -2.02, "r²SCAN+rVV10": -2.03, "optB88-vdW": -2.12, "RPBE": -1.35, "range": "0.77 eV, 41% of their mean size (0.10 eV without RPBE)", "signs": "agree"}, "desorption": {"about": "Whole, by detailed balance with an ideal gas, assuming that every collision sticks with no barrier, on 15 sites a nm². It may react sooner. The adsorbate's atoms vibrate harmonically on a rigid slab, with imaginary modes and those under 50 cm⁻¹ raised to that, which understates the entropy of what is loosely bound.", "°C": [200, 300, 400], "rev-vdW-DF2_zero_point_change_on_adsorbing_eV": 0.05, "free_energy_of_adsorption_at_10_Pa_eV": {"rev-vdW-DF2": [-2.13, -1.86, -1.58], "r²SCAN+rVV10": [-1.56, -1.28, -1.0], "optB88-vdW": [-2.02, -1.74, -1.46], "RPBE": [-0.89, -0.61, -0.34]}, "log10_rate_constant_per_s": {"rev-vdW-DF2": [-18.9, -12.5, -8.1], "r²SCAN+rVV10": [-12.7, -7.4, -3.7], "optB88-vdW": [-17.6, -11.5, -7.2], "RPBE": [-5.7, -1.6, 1.2], "range": [13.2, 10.9, 9.3], "range_without_RPBE": [6.2, 5.1, 4.4]}}, "in_rev-vdW-DF2": {"bonded": "Co to 2 Co and 2 Si; Cl to 1 Co (×2)", "bonds_to_the_slab_Å": {"Co1–Si(s)": [2.18, 2.19], "Co1–Co(s)": [2.46, 2.46], "Cl2–Co(s)": [2.33], "Cl3–Co(s)": [2.33]}, "own_bonds_Å": {"Co1–Cl2": 2.15, "Co1–Cl3": 2.15}, "bader_charge_e": -0.83, "bader_charges_e": {"Co1": 0.11, "Cl2": -0.47, "Cl3": -0.47}, "work_function_eV": {"clean": 5.09, "with_it": 5.37}, "d_band_centre_of_the_bonded_atoms_when_clean_eV": -1.17, "largest_move_of_a_slab_atom_Å": 0.12, "wavenumbers_cm-1": "64 66 118 176 183 187 224 324 390", "poses_and_their_eV_above_it_on_the_structures_mesh": [["Co to 2 Co and 2 Si; Cl to 1 Co (×2)", 0.0], ["Co to 2 Co and 2 Si; Cl to 1 Co (×2)", 0.16], ["Co to 2 Co and 4 Si; Cl to 1 Co (×2)", 0.19]], "structure_Å": "Co1 0.00 0.00 1.62; Cl2 -0.66 1.87 2.44; Cl3 0.67 -1.87 2.44; Co(s) -0.66 1.83 0.11; Co(s) 0.65 -1.84 0.11; Si(s) 1.29 0.46 -0.08; Si(s) -1.35 -0.48 -0.04"}, "run_times": ["a search for a fragment's poses with the learned potential PET-MAD (93 atoms): 622 s on 16 vCPUs (AMD EPYC).", "relaxations with a learned potential, and not DFT (93 atoms): 15 s on one shared H100.", "rev-vdW-DF2 relaxation of a slab, 4 runs (90 to 93 atoms): 25 to 319 s each on 16 vCPUs (AMD EPYC, Intel Xeon).", "rev-vdW-DF2 single point on a slab, with a search for lower electronic states, 3 runs (90 to 93 atoms): 28 to 324 s each on 16 vCPUs (AMD EPYC, Intel Xeon).", "r²SCAN+rVV10 single point on a slab, with a search for lower electronic states, 2 runs (90 to 93 atoms): 234 to 653 s each on 16 vCPUs (Intel Xeon).", "optB88-vdW single point on a slab, with a search for lower electronic states, 2 runs (90 to 93 atoms): 46 to 117 s each on 16 vCPUs (Intel Xeon).", "RPBE single point on a slab, with a search for lower electronic states, 2 runs (90 to 93 atoms): 41 to 50 s each on 16 vCPUs (AMD EPYC, Intel Xeon).", "rev-vdW-DF2 force constants of an adsorbate by finite differences in the DFT code (93 atoms): 225 s on 16 vCPUs (AMD EPYC)."]}